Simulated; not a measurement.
{"formula": "Y2FeCoSi2", "space_group": "P-4m2", "property": "magnetic moments under pressure", "method": {"name": "r²SCAN, from cells of slightly less and more volume with the shape and atoms relaxed, at 0 K", "program": "dft", "known_error": "In our tests of r²SCAN on three strongly magnetic metals, the net moment's fall with pressure was within 12% of the measured one in two of them, but three times too small in YFe₂, and in 29 crystals whose d ln m/d ln V was 1 or more, another meta-GGA found no magnetic order in half, and typically differed by a factor of two in the rest."}, "notes": ["The remaining notes are on the crystal's structure and ground state.", "r²SCAN puts the magnetic metals Cr, Fe and Co too low in energy beside many of their compounds, so one that has been made can seem unstable, most of all where that element is among its competing phases.", "r²SCAN can give a metal moments that are too large, or that the real one lacks, and can choose the wrong order."], "values": {"log_moment_slope_with_log_volume": 2.93, "hydrostatic_bulk_modulus_GPa": 90.7}, "structure": {"cell": {"a": 4.023, "c": 6.545}, "sites": [["Y", "2g", 0, 0.5, 0.3194], ["Fe", "1a", 0, 0, 0], ["Co", "1b", 0.5, 0.5, 0], ["Si", "2g", 0, 0.5, 0.8163]], "relaxed_in": "r²SCAN", "starting_structure": "a calculated one from the Open Quantum Materials Database"}, "ground_state": {"method": "r²SCAN", "program": "dft", "energy_above_hull_meV_per_atom": 44, "magnetic_order": "ferrimagnetic"}, "notes_on_the_results": {"notes": ["With 2% less and more volume (steps of 0.02 in ln V), and the shape and atoms relaxed, in the same magnetic order, the pressure changes by +1.90 and −1.73 GPa, which is a bulk modulus of 90.7 GPa. Each 1% of volume changes a by 0.30% and c by 0.41%.", "The integral of the spin density's size, which is 0.52 μB per atom, changes by −6.22% when squeezed and by +5.50% when stretched, so d ln m/d ln V is 2.93. The net moment changes by −0.031 and +0.026 μB per formula unit."]}, "run_times": {"this_property": ["r²SCAN relaxation in a fixed cell, 7 runs (6 atoms, 810 k-points, spin-polarised): from 13 s (1 step) to 96 s (4 steps) on 16 vCPUs, summing to 3.2 min."]}}